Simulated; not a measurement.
{"material": "I4/mmm TiAl₃(001) on P4₂/n Zr₃Si(100)", "family": "joints between two conductors", "design": {"substrate": "Zr3Si", "film": "TiAl3", "fit": 1}, "method": "One abrupt interface between two stoichiometric slabs in vacuum, at 0 K, with the film strained to the substrate. Indices are on the axes of each space group's standard setting. Each crystal was relaxed beforehand in r²SCAN+rVV10 in VASP. The learned potential PET-MAD ranked its faces and endings, and with D3 chose the arrangement, and but for magnetic metals and some other magnets set the film's thinning and inner displacements and each slab's far face, which DFT holds as they are. r²SCAN+rVV10 in our DFT code (PAW, 480 eV, dipole correction) relaxed up to 6 Å on each side of the interface, and the same atoms of each slab alone, for up to three pairs of endings. The values are those of the pair with the highest work of separation less the cost of its two cuts, which is the potential's less what the bare slabs gain in DFT.", "check_against_measurements": {"summary": "The works were compared with published values for 30 pairs. The 6 pairs of solid elements, whose values rest on estimated surface energies, were 0.27 J/m² off (root mean square), but the 24 of a metal on a carbide, nitride or boride, mostly measured as liquid drops and then raised by 28% (the median by which the solid metals' calculated surface energies exceed their liquids' measured surface tensions), were 1.3 J/m² too high on average, and their differences hardly beat predicting none (1.15 against 1.26 J/m²). The work functions of 41 faces, nearly all of elements, were 0.31 eV off, and 0.11 eV too low on average. Works between other compounds, and the distance, are unchecked. About a fifth of the library was added after this comparison: most of its magnets, ordered alloys and semimetals, every crystal of over 24 atoms, and those with Pr, Nd or a noble gas.", "properties": {"work of separation": {"bar": "missed, with an error in a change of 1.18 J/m², against a bar of 0.45 and 1.44 for predicting no change", "least_change_taken_as_resolved": "1.45 J/m²"}, "contact potential": {"bar": "missed, with an error in a change of 0.41 eV, against a bar of 0.30 and 0.82 for predicting no change", "least_change_taken_as_resolved": "0.45 eV"}}}, "warnings": ["Only those faces of Zr₃Si that have small cells were tried, so it may have one of lower energy.", "Nothing tests how far the two crystals would react in time, or whether this interface could be grown. Other faces, endings or oxygen contents can give very different values."], "substrate": {"formula": "Zr3Si", "space_group": "P4_2/n", "lattice_lengths_A": [11.0, 11.0, 5.432], "face": "(100)", "cells_in_the_ending": 1, "outer_planes_before_relaxing": "ZrSi, Zr₂ at 0.7 Å, Zr at 1.2 Å, ZrSi at 1.8 Å", "on_the_relaxed_bare_face": "each element's outermost atom lies at a depth of 0.0 Å for Zr and 0.0 Å for Si", "bare_work_function_eV": 3.58}, "film": {"formula": "TiAl3", "space_group": "I4/mmm", "lattice_lengths_A": [3.816, 3.816, 8.548], "face": "(001)", "cells_in_the_ending": 1, "outer_planes_before_relaxing": "TiAl, Al₂ at 2.1 Å", "on_the_relaxed_bare_face": "each element's outermost atom lies at a depth of 0.0 Å for Al and 0.1 Å for Ti", "note": "The lattice lengths are the unstrained crystal's, and the bare levels the strained film's.", "bare_work_function_eV": 4.31}, "fit": "4 cells of TiAl₃(001) on 1 of Zr₃Si(100), with [110] along [001], in 59.8 Å² and 96 atoms; the film is strained by +1.9% and +0.7% in the plane and −0.5% along its normal", "values": {"work_of_separation_J_per_m2": 3.26, "shortest_distance_across_A": 2.58, "contact_potential_eV": 0.72}, "standard_errors": {"work_of_separation_J_per_m2": 0.09, "contact_potential_eV": 0.05, "shortest_distance_across_A": 0.06}, "definitions": {"work_of_separation_J_per_m2": "The energy to part the interface into two relaxed slabs, with the film still strained.", "shortest_distance_across_A": "The shortest distance between an atom of the substrate and one of the film.", "contact_potential_eV": "The film's work function less the substrate's, on the bare faces that join.", "standard_errors": "Rough allowances for tied endings, a field in a slab, charge in r²SCAN's bands or a semimetal's gap on the k-mesh. They aren't statistical, and leave out the method's own error."}, "search": ["the learned potential PET-MAD, with D3's dispersion, relaxed 48 placings of 6 pairs of endings, and has a work of separation of 3.30 J/m² for this one", "Zr₃Si ends, before relaxing and in one cell of its face, in ZrSi, Zr₂ at 0.7 Å, Zr at 1.2 Å, ZrSi at 1.8 Å", "TiAl₃ ends, before relaxing and in one cell of its face, in TiAl, Al₂ at 2.1 Å"], "other_endings": ["in the same DFT with TiAl₃ ending in Al₂, TiAl at 2.1 Å, which ranks 0.20 J/m² behind: contact potential +0.68 eV and work of separation 3.08 J/m², with a bare work function of 4.27 eV for TiAl₃ and Al–Si nearest across (its joined cell's furthest atom, of Zr, moved 0.70 Å)", "in the same DFT with Zr₃Si ending in Zr₂, Zr at 0.6 Å, ZrSi at 1.2 Å, Zr at 1.5 Å and TiAl₃ ending in Al₂, TiAl at 2.1 Å, which ranks 0.23 J/m² behind: contact potential +0.82 eV and work of separation 3.08 J/m², with a bare work function of 3.45 eV for Zr₃Si, a bare work function of 4.27 eV for TiAl₃ and Al–Zr nearest across (its joined cell's furthest atom, of Zr, moved 0.65 Å)", "another pair of endings ties with the first, in this ranking or in the potential's alone, so its values could have come first"], "bonding": "shortest distance across 2.58 Å (Ti–Si, the film's atom first); contacts within 1.17 times their covalent radii and 0.7 Å of both atoms' shortest: Ti–Si 3.3 per nm² at 2.58–2.72 Å, Al–Si 1.7 per nm² at 2.61 Å, Al–Zr 10.0 per nm² at 2.66–3.26 Å, Ti–Zr 15.1 per nm² at 2.94–3.51 Å", "structure": {"cell_A": [[5.432, 0.0, 0.0], [0.0, 11.0, 0.0], [0.0, 0.0, 40.96]], "symbols": "Zr Si Zr Zr Zr Zr Si Zr Zr Si Zr Zr Zr Zr Si Zr Zr Si Zr Zr Zr Zr Si Zr Zr Si Zr Zr Zr Zr Si Zr Zr Si Zr Zr Zr Zr Si Zr Zr Si Zr Zr Zr Zr Si Zr Al Al Ti Al Al Al Ti Al Al Al Ti Al Al Al Ti Al Al Al Ti Al Al Al Ti Al Al Al Ti Al Al Al Ti Al Al Al Ti Al Al Al Ti Al Al Al Ti Al Al Al Ti Al", "substrate_atoms": 48, "positions_from_the_learned_potential_A": [[4.05, 3.95, 6.6], [1.23, 3.29, 6.6], [2.45, 9.94, 7.24], [5.36, 0.92, 7.43], [1.5, 5.83, 7.66], [5.3, 8.58, 8.07], [4.26, 5.96, 8.33], [2.71, 1.96, 8.5], [0.07, 3.52, 9.26], [3.9, 10.54, 9.39], [2.71, 7.92, 9.59], [1.22, 10.71, 10.09], [2.87, 4.62, 10.4], [0.17, 6.68, 10.65], [1.59, 2.27, 11.18], [4.24, 1.52, 11.32], [4.23, 9.48, 11.93], [1.56, 8.74, 12.09], [0.18, 4.31, 12.53], [2.9, 6.41, 12.81], [1.21, 0.3, 13.14], [2.77, 3.12, 13.6], [3.87, 0.46, 13.88], [0.05, 7.47, 14.0], [2.66, 9.03, 14.75], [4.28, 5.04, 14.87], [5.38, 2.38, 15.15], [1.51, 5.2, 15.6], [5.25, 10.1, 15.93], [2.54, 1.19, 16.22], [1.15, 7.76, 16.66], [3.92, 7.02, 16.82], [3.89, 3.99, 17.43], [1.11, 3.25, 17.56], [2.58, 9.78, 18.01], [5.22, 0.88, 18.33], [1.54, 5.85, 18.68], [0.01, 8.61, 19.13], [4.29, 5.99, 19.38], [2.53, 1.86, 19.41], [0.03, 3.57, 20.18], [3.85, 10.45, 20.32], [3.0, 7.87, 21.04], [1.17, 10.52, 21.35], [2.89, 4.61, 21.39], [0.34, 6.61, 21.56], [1.41, 2.19, 22.02], [4.09, 1.6, 21.86], [1.01, 4.89, 34.36], [1.01, 7.64, 34.36], [2.37, 6.26, 32.34], [5.08, 6.26, 32.28], [1.01, 7.64, 30.2], [1.01, 4.89, 30.2], [5.09, 6.27, 28.09], [2.37, 6.27, 28.09], [1.04, 4.87, 25.97], [1.0, 7.66, 25.96], [2.34, 6.24, 23.81], [5.0, 6.25, 24.13], [1.01, 10.39, 34.36], [1.01, 2.14, 34.36], [2.37, 0.76, 32.34], [5.08, 0.76, 32.28], [1.01, 2.14, 30.2], [1.01, 10.39, 30.2], [5.08, 0.76, 28.09], [2.36, 0.76, 28.1], [1.02, 10.34, 26.0], [1.04, 2.16, 26.01], [2.37, 0.72, 23.96], [5.16, 0.68, 24.15], [3.73, 7.64, 34.36], [3.73, 10.39, 34.36], [5.08, 9.01, 32.34], [2.37, 9.01, 32.28], [3.73, 10.39, 30.2], [3.73, 7.64, 30.2], [2.36, 9.01, 28.09], [5.08, 9.01, 28.09], [3.68, 7.67, 25.95], [3.7, 10.33, 25.97], [4.94, 9.0, 23.64], [2.21, 8.96, 23.72], [3.73, 2.14, 34.36], [3.73, 4.89, 34.36], [5.08, 3.51, 32.34], [2.37, 3.51, 32.28], [3.73, 4.89, 30.2], [3.73, 2.14, 30.2], [2.38, 3.51, 28.1], [5.09, 3.52, 28.11], [3.74, 2.14, 26.02], [3.74, 4.88, 26.02], [5.26, 3.57, 23.7], [2.54, 3.47, 23.97]], "relaxed_positions_A": [[4.05, 3.95, 6.6], [1.23, 3.29, 6.6], [2.45, 9.94, 7.24], [5.36, 0.92, 7.43], [1.5, 5.83, 7.66], [5.3, 8.58, 8.07], [4.26, 5.96, 8.33], [2.71, 1.96, 8.5], [0.07, 3.52, 9.26], [3.9, 10.54, 9.39], [2.71, 7.92, 9.59], [1.22, 10.71, 10.09], [2.87, 4.62, 10.4], [0.17, 6.68, 10.65], [1.59, 2.27, 11.18], [4.24, 1.52, 11.32], [4.23, 9.48, 11.93], [1.56, 8.74, 12.09], [0.18, 4.31, 12.53], [2.9, 6.41, 12.81], [1.21, 0.3, 13.14], [2.77, 3.12, 13.6], [3.87, 0.46, 13.88], [0.05, 7.47, 14.0], [2.66, 9.03, 14.75], [4.28, 5.04, 14.87], [5.38, 2.38, 15.15], [1.51, 5.2, 15.6], [5.25, 10.1, 15.93], [2.54, 1.19, 16.22], [1.15, 7.76, 16.66], [3.92, 7.02, 16.82], [3.9, 3.98, 17.43], [1.13, 3.25, 17.58], [2.61, 9.77, 18.03], [5.24, 0.89, 18.34], [1.54, 5.84, 18.69], [0.03, 8.62, 19.12], [4.29, 6.0, 19.37], [2.59, 1.88, 19.43], [0.05, 3.54, 20.19], [3.9, 10.45, 20.36], [2.97, 7.85, 20.96], [1.22, 10.53, 21.33], [2.91, 4.63, 21.4], [0.36, 6.63, 21.55], [1.48, 2.21, 22.01], [4.2, 1.56, 21.94], [0.98, 4.91, 34.4], [0.98, 7.67, 34.4], [2.34, 6.29, 32.39], [5.05, 6.29, 32.32], [0.98, 7.66, 30.25], [0.98, 4.91, 30.25], [5.06, 6.29, 28.13], [2.35, 6.29, 28.13], [1.03, 4.92, 26.02], [0.98, 7.68, 26.0], [2.31, 6.24, 23.83], [4.98, 6.32, 24.14], [0.98, 10.41, 34.4], [0.98, 2.17, 34.4], [2.34, 0.79, 32.39], [5.05, 0.79, 32.32], [0.98, 2.16, 30.25], [0.98, 10.41, 30.25], [5.03, 0.79, 28.13], [2.32, 0.79, 28.15], [0.97, 10.36, 26.06], [1.01, 2.21, 26.05], [2.25, 0.73, 23.98], [5.05, 0.73, 24.32], [3.69, 7.66, 34.4], [3.69, 10.42, 34.4], [5.05, 9.04, 32.39], [2.33, 9.04, 32.32], [3.7, 10.41, 30.25], [3.69, 7.66, 30.25], [2.32, 9.03, 28.13], [5.04, 9.03, 28.13], [3.65, 7.68, 25.99], [3.62, 10.34, 26.03], [4.88, 9.08, 23.63], [2.16, 8.97, 23.74], [3.69, 2.16, 34.4], [3.69, 4.92, 34.4], [5.05, 3.54, 32.39], [2.33, 3.54, 32.32], [3.7, 4.91, 30.25], [3.69, 2.16, 30.25], [2.35, 3.55, 28.14], [5.07, 3.55, 28.15], [3.68, 2.18, 26.1], [3.73, 4.92, 26.05], [5.32, 3.65, 23.67], [2.58, 3.48, 24.01]], "largest_force_eV_per_A": 0.023}, "run_times": ["structure search with the learned potential PET-MAD and D3 (96 atoms): 190 s on 16 vCPUs (Intel Xeon).", "r²SCAN+rVV10 relaxation of a slab in our DFT code, 7 runs (48 to 96 atoms): 44 to 240 s each on 16 vCPUs (AMD EPYC, Intel Xeon).", "r²SCAN+rVV10 single point of a slab in our DFT code, 7 runs (48 to 96 atoms): 31 to 186 s each on 16 vCPUs (Intel Xeon)."]}